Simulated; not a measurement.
{"property": "capture of carriers at a defect's level", "host": "wurtzite AlN", "formula": "AlN", "space_group": "P6_3mc", "defect": "Mg on a site of Al next to O on a site of N", "symbol": "Mg_Al–O_N", "level": "(+1/0)", "series": ["Capture at the levels of Mg_Al–O_N in wurtzite AlN", "Capture at the (+1/0) level of Mg_Al in wurtzite AlN, alone and with a neighbouring defect", "Capture at the (+1/0) level of O_N in wurtzite AlN, alone and with a neighbouring defect"], "method": "Every value is calculated by DFT, and not measured, in our plane-wave PAW DFT code. Each is under its method's name: the screened hybrid HSE06; DD-r²SCAN, which is r²SCAN with a share of 1/ε∞ = 0.236 of unscreened exact exchange; the middle-range hybrid HISS; or plain r²SCAN, whose gap is too narrow. The cell has 160 sites, on r²SCAN's lattice, with one mean-value k-point and smooth cutoffs centred on 510 eV (HSE06 and HISS) and 540 eV (DD-r²SCAN and r²SCAN). Each charge's start came from a search of many sites, shapes and spins in r²SCAN and HSE06, on an earlier build. HSE06 relaxed those starts. To find two states that a downhill path joins, one charge's structure is then given the other charge and relaxed. Each method relaxed both states at those spins, and followed each along the line through the minima, with closed shells kept unpolarised. Lower electronic states were searched for at both minima's structures, and not at the other points. The points take a looser SCF tolerance than the default, which moved a test's energy by under 0.2 meV. Where the carrier leaves its orbital on the defect, the difference of the two curves is extended as a straight line. Levels have Kumagai and Oba's correction (Phys. Rev. B 89, 195205), and count from that method's own band edges. The ions beyond the cell are added, as a second vibration that a point charge displaces, to the relaxation energies, Huang–Rhys factors, light, barriers and cross-sections. Cross-sections follow Alkauskas, Yan and Van de Walle (Phys. Rev. B 90, 075202), on each method's anharmonic curves. All take HSE06's electron–phonon coupling with the bands within 26 meV of the edge, uncorrected for the cell's charge, and a point charge's Sommerfeld factor at HSE06's harmonic mean mass. That analysis is by our own code. There is no spin–orbit coupling, dispersion term, vibrational entropy or narrowing of the gap by vibrations.", "lab_check": {"result": "This kind missed most of the marks that were set before it was compared with measurements. Only its levels passed. The figures are HSE06's, mostly for Si, Ge and GaN, and no gate oxide or silicon nitride was checked.", "levels": "Passed in HSE06 and DD-r²SCAN, and missed in the other two. 55 of 57 were found, and missed by 0.13 eV on average (10% of the gap), and by up to 0.67. DD-r²SCAN's missed by 0.13, HISS's by 0.18 and r²SCAN's by 0.28. Differences within a host missed by 0.14 eV, which is 90% of their mean size, though those over 0.2 eV had the right sign in 93% of pairs. The only three in oxides (Ga₂O₃ and ZnO) were all about 0.4 eV too shallow (34 to 71% of their depth). HSE06's gaps of GaN and AlN are 8% too narrow, and the other hybrids' 5 to 16% too wide. Oxides' gaps may be further off.", "relaxation_energies": "Missed. 20 were too large by 0.17 eV on average (53% of the measured mean), as an offset and not a factor, and the other hybrids' were larger still. In GaN about 0.07 eV of that comes from how the measured ones are defined. Changes within a host were good to 28%, and those over 0.1 eV had the right sign in 96% of pairs. Ten phonon energies were 37% too low, largely as they leave out the ions beyond the cell.", "light": "Missed. All 16 energies were too low, by 0.45 eV on average (17%; DD-r²SCAN's missed by 12% and HISS's by 11%) and by up to 1.3 in ZnO, though changes over 0.2 eV within a host all had the right sign. Ten widths in GaN were within 11% on average, but their order was unreliable.", "cross_sections": "Missed badly. 30 of 44 got a value. The 16 that release under three times their relaxation energy were off by a median factor of 10, and by up to 10⁵. The other 14 were off by a median factor of about 6,000, and by up to 10¹⁰ or more, nearly all too low, as were all 7 at attractive centres.", "barriers": "Missed. The cross-sections' own had a value for only 11, which missed by 0.02 eV on average, or as much as their size. Of the 16 classical barriers on the curves, 8 were under 0.1 eV, and the rest were 0.12 to 2.3 eV. So a high barrier or a small cross-section here doesn't show that the real capture is slow."}, "known_error": "A random sample, of 69 levels of 25 defects, was repeated in HSE06 in a cell about twice as large, at one k-point. In gaps over 2 eV the levels moved by 0.3% of the gap on average, the relaxation energies by 1.5% of their mean and the barriers by 5% of theirs. In narrower gaps those were 1.3%, 7% and 27%, the last mostly in a few cases. Cross-sections typically moved under twofold, but at worst by over 10⁵ (in Ge). By the later, fuller set of those repeats, about one in nine distances between the minima, and one in seven Huang–Rhys factors, moved by 10% or more. Searching 26 crossings in all coordinates changed their barriers by about 20% of their mean, and lowered 5 by over 0.1 eV. In a small cell, VASP's HSE06 repeated 172 sums of the two relaxation energies to 0.3% of their mean in the wider gaps, and to 0.5% in the narrower. In one more it ended in another electronic state, and was 55% higher. A barrier that rests on an extended curve is rough. Searching 61 defects again, with three times the random moves, found a lower state at 7 of their 183 stable charges (4%).", "definitions": "Q is the mass-weighted distance along the straight line from the higher charge's minimum (x = 0) to the lower's (x = 1). A charge's relaxation energy is its energy at the other's structure above its own minimum. Its phonon energy is from the cell's curvature along Q about that minimum, and its Huang–Rhys factor counts the phonons in its relaxation. A barrier on the curves is the least classical energy at which the two states meet, with the carrier at its band's edge. Tunnelling or a crossing off the line can make a real activation energy far lower, and a repulsive centre's field adds to it. Marcus's is (released − λ)²/4λ, for the mean relaxation energy λ, where the two are within twofold. A capture is inverted if it releases more than the final charge's relaxation energy. Light's energies are vertical ones, between the level and that band's edge. They're given where they lie in the gap and both charges keep the carrier on the defect, and don't show that it glows. A width is at half height, for a Gaussian. It takes one vibration along the line for all those in the cell, and so is narrower than they would give wherever soft and stiff ones both take part. A cross-section is for direct capture by many phonons alone, into one final structure, and is the coefficient over √(3kT/m), with the density-of-states mass. It leaves out capture through excited or hydrogen-like states, other vibrations, Auger capture and light, so a real one can be far larger. The carrier is taken to be in its band, though many oxides trap holes by themselves. A host's atom between the sites, with an empty site beside it, has sometimes just swung aside by about 1 Å, with its bonds whole. A small v is a vacancy.", "notes_with_values_in_HSE06_unless_they_name_another_method": ["Some of these results are doubtful; see the notes after them."], "band_gap_eV": {"HSE06": 5.59, "DD-r²SCAN": 6.65, "HISS": 6.62, "r²SCAN": 4.91}, "level_above_valence_band_eV": {"HSE06": 0.1, "DD-r²SCAN": 0.58, "HISS": 0.48, "r²SCAN": -0.21}, "distance_between_the_minima_u½Å": {"HSE06": 1.1, "DD-r²SCAN": 1.24, "HISS": 1.34, "r²SCAN": 0.58}, "longest_move_of_an_atom_Å": {"HSE06": 0.12, "DD-r²SCAN": 0.14, "HISS": 0.17, "r²SCAN": 0.05}, "part_of_each_relaxation_energy_from_ions_beyond_the_cell_eV": 0.2, "states": [{"charge": 1, "net_spin_μB": 1, "structure_in_HSE06": "One Mg lies on a 4-fold site of Al, with 3 N at 1.97 to 2.21 Å and 1 O at 2.02 Å. One O lies on a 4-fold site of N, with 3 Al at 1.89 to 1.93 Å and 1 Mg at 2.02 Å. Those two atoms are 2.02 Å apart.", "relaxation_is_a_rough_one_from_an_extended_curve_in": "HSE06, DD-r²SCAN and r²SCAN", "relaxation_energy_eV": {"HSE06": 0.53, "DD-r²SCAN": 0.71, "HISS": 0.81, "r²SCAN": 0.29}, "phonon_energy_meV": {"HSE06": 52, "DD-r²SCAN": 54, "HISS": 54, "r²SCAN": 42}, "Huang_Rhys_factor": {"HSE06": 8.2, "DD-r²SCAN": 11.0, "HISS": 13.0, "r²SCAN": 3.9}}, {"charge": 0, "net_spin_μB": 0, "structure_in_HSE06": "One Mg lies on a 4-fold site of Al, with 3 N at 2.00 to 2.03 Å and 1 O at 2.08 Å. One O lies on a 4-fold site of N, with 3 Al at 1.89 to 1.91 Å and 1 Mg at 2.08 Å. Those two atoms are 2.08 Å apart.", "relaxation_energy_eV": {"HSE06": 0.77, "DD-r²SCAN": 0.92, "HISS": 1.03, "r²SCAN": 0.36}, "phonon_energy_meV": {"HSE06": 65, "DD-r²SCAN": 66, "HISS": 66, "r²SCAN": 65}, "Huang_Rhys_factor": {"HSE06": 11.0, "DD-r²SCAN": 13.0, "HISS": 14.0, "r²SCAN": 4.3}}], "electron_capture": {"reaction": "Mg_Al–O_N(+1) + e⁻ → Mg_Al–O_N(0)", "centre": "attractive", "energy_released_eV": {"HSE06": 5.49, "DD-r²SCAN": 6.07, "HISS": 6.14, "r²SCAN": 5.11}, "barrier_rests_on_an_extended_curve_in": "r²SCAN", "barrier_on_the_curves_eV": {"HSE06": "over 2.5", "DD-r²SCAN": "over 2.5", "HISS": "over 2.5", "r²SCAN": "over 2.5"}, "Marcus's_barrier_eV": {"HSE06": "over 2.5", "DD-r²SCAN": "over 2.5", "HISS": "over 2.5", "r²SCAN": "over 2.5"}, "emitted_light_eV": {"HSE06": 4.72, "DD-r²SCAN": 5.14, "HISS": 5.11, "r²SCAN": 4.75}, "its_width_at_0_K_eV": {"HSE06": 0.59, "DD-r²SCAN": 0.63, "HISS": 0.65, "r²SCAN": 0.46}, "doubts_on_the_cross_section": "In HSE06 the capture releases over three times its relaxation energy, where one vibration gives far too little, and other routes usually take over. An attractive centre often captures much faster through its hydrogen-like states.", "direct_multiphonon_cross_section_at_300_K_cm²": {"HSE06": "under 1e-24", "DD-r²SCAN": "under 1e-24", "HISS": "under 1e-24", "r²SCAN": "under 1e-24"}, "in_HSE06": {"coupling_eV_per_u½Å": 0.033, "coupling_taken_at": "Mg_Al–O_N(+1)", "Sommerfeld_factor_at_300_K": 11.0}}, "hole_capture": {"reaction": "Mg_Al–O_N(0) + h⁺ → Mg_Al–O_N(+1)", "centre": "neutral", "energy_released_eV": {"HSE06": 0.1, "DD-r²SCAN": 0.58, "HISS": 0.48, "r²SCAN": -0.21}, "barrier_rests_on_an_extended_curve_in": "DD-r²SCAN", "barrier_on_the_curves_eV": {"DD-r²SCAN": 0.01, "HISS": 0.05}, "Marcus's_barrier_eV": {"HSE06": 0.12, "DD-r²SCAN": 0.02, "HISS": 0.05, "r²SCAN": 0.22}, "absorbed_light_that_frees_the_carrier_eV": {"HSE06": 0.87, "DD-r²SCAN": 1.5, "HISS": 1.51, "r²SCAN": 0.16}, "doubts_on_the_cross_section": "A value over 2.7e-14 cm² passes what s-wave scattering allows at 300 K, so it only shows that the capture is very fast.", "direct_multiphonon_cross_section_at_300_K_cm²": {"HSE06": 3.1e-15, "DD-r²SCAN": 1.1e-13, "HISS": 4e-14}, "its_range_among_the_hybrids_in_decades": 1.6, "in_HSE06": {"coupling_eV_per_u½Å": 0.17, "coupling_taken_at": "Mg_Al–O_N(+1)", "Sommerfeld_factor_at_300_K": 1.0, "coefficient_at_300_K_cm³_per_s": 2.8e-08, "cross_section_cm²": {"150 K": 2.7e-15, "450 K": 4.3e-15}, "its_activation_energy_near_300_K_eV": 0.02}}, "agreement_between_methods": {"the_level_lies": {"in the gap's lower half": "HSE06, DD-r²SCAN and HISS", "outside the gap": "r²SCAN"}, "the_lower_barrier_on_the_curves_is": {"the hole's": "HSE06, DD-r²SCAN, HISS and r²SCAN"}, "the_electron's_capture_is": {"inverted": "HSE06, DD-r²SCAN, HISS and r²SCAN"}, "the_hole's_capture_is": {"not inverted": "HSE06, DD-r²SCAN, HISS and r²SCAN"}, "range_of_λ_among_the_hybrids_as_percent_of_its_mean": 33}, "atoms_in_HSE06": {"orbital_that_takes_the_carrier": "By Löwdin's projections at x = 0.5 and one k-point, which can make like atoms differ, it has 48% on N3 (mostly p), 8% on N2 (mostly p), 7% on N1 (mostly p), 6% on N7 (mostly p), 6% on N5 (mostly p) and 6% on N6 (mostly p), and 8% on the half of the atoms that is furthest from the defect.", "bonds_and_near_distances_that_change_most_Å_from_+1_to_0": ["N3–Mg1 2.214 → 2.026", "N3–Al4 1.913 → 1.842", "Mg1–O1 2.021 → 2.081", "N3–Al5 1.915 → 1.859", "N3–Al6 1.914 → 1.858", "N4–Al4 1.868 → 1.898"], "columns": "atom | place at x = 0, in Å from the defect's middle | move to x = 1, in Å | moments at x = 0 and 1, in μB | Bader charges likewise", "nearest_atoms": ["Mg1 | -0.84 0.49 0.26 | -0.03 0.01 0.11 | 0.04 0.00 | 1.69 1.69", "O1 | 0.84 -0.49 -0.26 | 0.00 0.00 -0.01 | 0.00 0.00 | -1.78 -1.78", "Al1 | 2.33 0.50 0.38 | -0.02 0.00 0.01 | 0.00 0.00 | 2.50 2.49", "Al2 | 0.73 -2.27 0.37 | -0.01 0.02 0.01 | 0.00 0.00 | 2.50 2.49", "Al3 | 0.74 -0.43 -2.19 | -0.01 0.01 0.01 | 0.00 0.00 | 2.49 2.49", "N1 | -2.49 -0.48 -0.22 | 0.00 0.00 -0.03 | 0.05 0.00 | -2.43 -2.46", "N2 | -0.83 2.40 -0.22 | 0.00 0.00 -0.03 | 0.05 0.00 | -2.42 -2.46", "N3 | -0.85 0.49 2.48 | 0.01 -0.01 -0.08 | 0.56 0.00 | -1.94 -2.46", "N4 | 0.71 -2.19 2.25 | 0.00 0.00 0.01 | 0.00 0.00 | -2.48 -2.48", "Al4 | 0.77 -0.44 2.91 | -0.07 0.04 0.00 | 0.02 0.00 | 2.48 2.48", "Al5 | -0.85 2.36 2.88 | 0.00 -0.09 0.00 | 0.02 0.00 | 2.48 2.48", "Al6 | -2.47 -0.45 2.88 | 0.07 0.04 0.00 | 0.02 0.00 | 2.48 2.48", "N5 | -0.84 2.28 4.77 | 0.00 0.01 0.01 | 0.05 0.00 | -2.44 -2.48", "N6 | -2.40 -0.41 4.78 | -0.01 -0.01 0.01 | 0.05 0.00 | -2.44 -2.48", "N7 | 0.71 -0.41 4.78 | 0.02 -0.01 0.02 | 0.05 0.00 | -2.44 -2.49"]}, "curves_in_HSE06": {"columns": "x | Q in u½Å | the cell's energy in eV above its own minimum, of Mg_Al–O_N(+1) | of Mg_Al–O_N(0). Brackets mark a point that the curve leaves out, as one charge's electrons are changing their state there or before it, and a dash one that wasn't obtained.", "points": ["-2.53 | -2.79 | 2.591 | 6.074", "-1.85 | -2.04 | 1.395 | 4.126", "-1.22 | -1.34 | 0.602 | 2.597", "-0.62 | -0.68 | 0.153 | 1.437", "0.00 | 0.00 | 0.000 | 0.575", "0.25 | 0.28 | 0.024 | 0.330", "0.50 | 0.55 | 0.090 | 0.149", "0.75 | 0.83 | 0.188 | 0.038", "1.00 | 1.10 | (0.297) | 0.000", "1.48 | 1.63 | (0.514) | 0.151", "1.95 | 2.15 | – | 0.618", "2.41 | 2.66 | – | 1.421", "2.87 | 3.16 | – | 2.628"]}, "host_crystal": {"primitive_cell_Å": ["3.1071 0.0000 0.0000", "-1.5536 2.6908 0.0000", "0.0000 0.0000 4.9789"], "supercell_matrix": [[-4, 0, 0], [1, -2, 2], [2, 5, 0]], "nearest_image_Å": 12.4, "means_over_directions_in_r²SCAN": {"optical_permittivity": 4.24, "static_permittivity": 8.23, "mean_longitudinal_optical_phonon_meV": 113}, "masses_of_one_band_and_valley_in_HSE06": {"electron": {"density_of_states": 0.3, "harmonic_mean": 0.3}, "hole": {"density_of_states": 1.6, "harmonic_mean": 0.64}}}, "notes_on_the_results": {"notes_with_values_in_HSE06_unless_they_name_another_method": ["In r²SCAN the level lies outside the gap, so one of the two charges would give up its carrier to a band."]}, "run_times": ["HSE06 relaxation and search for lower electronic states in our DFT code, 3 runs (160 atoms): 17 to 19 s each on one H100.", "HSE06 in our DFT code: both charges' relaxations, the points of both curves, and the searches for lower electronic states (160 atoms): 118 s on one H100.", "HSE06 relaxation of the perfect supercell, and band edges in the primitive cell, in our DFT code (160 atoms): 10 s on one H200.", "HSE06 electron–phonon couplings with the band edges in our DFT code (160 atoms): 113 s on one H100.", "DD-r²SCAN in our DFT code: both charges' relaxations, the points of both curves, and the searches for lower electronic states (160 atoms): 143 s on one H100.", "DD-r²SCAN relaxation of the perfect supercell, and band edges in the primitive cell, in our DFT code (160 atoms): 15 s on one H200.", "HISS in our DFT code: both charges' relaxations, the points of both curves, and the searches for lower electronic states (160 atoms): 175 s on one H100.", "HISS relaxation of the perfect supercell, and band edges in the primitive cell, in our DFT code (160 atoms): 26 s on one H200.", "r²SCAN in our DFT code: both charges' relaxations, the points of both curves, and the searches for lower electronic states (160 atoms): 555 s on 32 vCPUs (AMD EPYC 9755).", "r²SCAN relaxation of the perfect supercell, and band edges in the primitive cell, in our DFT code (160 atoms): 20 s on one H200."]}